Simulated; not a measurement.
{"formula": "BaY(BO3)2", "space_group": "C2/c", "property": "band gap", "method": {"name": "HSE06, without phonons or spin–orbit coupling", "program": "dft"}, "notes": ["HSE06 exaggerates a metal's splitting of the spins, and can make a half-metal of one that really has no such gap, or no moments.", "The calculation keeps the crystal's symmetry, so it could miss a gap that needs orbitals or charges to order, or atoms to pair.", "The remaining notes are on the crystal's structure and ground state.", "Without a U, r²SCAN can turn an insulating oxide or halide with moments into a metal.", "r²SCAN can give a metal moments that are too large, or that the real one lacks, and can choose the wrong order."], "caution": "Some of these results are doubtful; see the notes after them.", "values": {"band_gap_eV": 0.0, "gap_of_one_spin_eV": 7.23, "sizes_of_the_largest_moments_within_atomic_spheres_μB": {"O": 0.17}}, "structure": {"cell": {"a": 8.376, "b": 9.909, "c": 6.867, "beta": 110.1}, "sites": [["Ba", "4e", 0, 0.1378, 0.25], ["Y", "4e", 0, 0.5888, 0.25], ["B", "8f", 0.2397, 0.3765, 0.2538], ["O", "8f", 0.0835, 0.3839, 0.0989], ["O", "8f", 0.1722, 0.2416, 0.7081], ["O", "8f", 0.2101, 0.0135, 0.6209]], "relaxed_in": "r²SCAN", "starting_structure": "a calculated one from the Alexandria database"}, "ground_state": {"method": "r²SCAN", "program": "dft", "energy_above_hull_meV_per_atom": 102, "band_gap_eV": 0.0, "magnetic_order": "ferromagnetic"}, "notes_on_the_results": {"notes": ["The valence and conduction bands overlap, by at least 0.23 eV.", "It is a half-metal in HSE06: the majority spin has a gap of 7.23 eV, with the Fermi level about 0.8 eV above the gap's lower edge.", "In r²SCAN it is a half-metal too."], "on_the_method": {"known_error": "In our tests HSE06 and r²SCAN disagreed on which magnets are half-metals, as on Co₂MnSi and Co₂FeSi, and we have no test of one spin's gap against measurement."}}, "run_times": {"this_property": ["HSE06 single point with band energies (20 atoms, 63 k-points, bands at 9 k-points, spin-polarised): 7.0 min on 16 vCPUs (AMD EPYC)."]}}